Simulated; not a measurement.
{"formula": "Nd3AgSiS7", "space_group": "P6_3", "property": "phonon spectrum", "method": {"name": "harmonic phonons by finite displacements in r²SCAN", "program": "Our DFT code for the forces and phonopy 4.13 for the interpolation, with our own scripts for the force constants and sums", "known_error": "In our tests of r²SCAN on insulators without moments, the highest optical frequency at Γ, without any longitudinal shift, was typically 1.3% from the measured one (91 crystals) and the entropy at 298 K 1.2% (62), with nine in ten within about 6 and 4%, but one soft polar mode was 30% too low."}, "notes": ["The force constants are from frozen waves at 4 distinct wavevectors, on a superlattice that is at least 11 Å across.", "The LO–TO splitting is from Born charges and ε∞ found by perturbation theory in our DFT code with r²SCAN.", "The optical frequencies at Γ are without the shift of the longitudinal modes.", "The sums over the modes are given whether or not the crystal survives to each temperature, and leave out anharmonicity and thermal expansion.", "The sums also lack the part of the 4f electrons that are held in the core.", "An instability between the calculated wavevectors could be missed, as could a weak one to a uniform strain.", "The Debye temperature is that of a Debye spectrum with the same mean frequency, and can lie far from the usual one, which rests on the sound waves.", "The dispersion's lines are in the reciprocal axes of the conventional cell, and run from Γ up to the wave that doubles the primitive cell. A point with * is interpolated, which is least sure for the lowest branches, and can make a real mode imaginary. At ζ = 0 the longitudinal modes have their shift for that direction.", "Our tests of these vibrations against measurement had no crystal with a partly filled 4f shell in the core.", "The remaining notes are on the crystal's structure and ground state.", "Nd is calculated as trivalent, with its 4f electrons held in the core, so their moment and levels are left out. Its PAW file is pslibrary's, regenerated with an added f projector that was set by agreement with VASP.", "r²SCAN puts Cu's and Ag's filled d levels too high, so such a compound's gap is typically 0.6 to 1.1 eV too narrow, and can close."], "values": {"has_imaginary_modes": false, "highest_frequency_cm-1": 566, "optical_frequencies_at_gamma_cm-1": [37, 55, 76, 76, 79, 79, 86, 86, 89, 90, 90, 90, 94, 94, 107, 107, 115, 115, 123, 132, 133, 138, 138, 145, 145, 151, 164, 168, 171, 171, 176, 176, 192, 192, 197, 201, 208, 208, 211, 211, 223, 223, 228, 230, 232, 232, 236, 236, 248, 274, 274, 283, 284, 284, 284, 301, 304, 310, 310, 313, 313, 393, 394, 492, 492, 509, 509, 547, 552], "highest_longitudinal_frequency_at_gamma_cm-1": 565, "frequencies_at_zone_boundary_cm-1": {"M": [32, 42, 48, 51, 55, 72, 74, 78, 80, 80, 83, 84, 85, 92, 92, 94, 96, 100, 105, 106, 118, 126, 127, 132, 136, 141, 147, 154, 156, 163, 165, 175, 179, 180, 181, 185, 189, 199, 204, 204, 210, 214, 218, 222, 223, 223, 228, 230, 238, 244, 248, 256, 269, 272, 283, 290, 290, 292, 303, 303, 308, 311, 312, 313, 394, 394, 493, 503, 510, 513, 549, 550], "A": [61, 61, 67, 67, 78, 78, 80, 80, 81, 81, 95, 95, 96, 96, 101, 101, 103, 103, 114, 114, 114, 114, 126, 126, 134, 134, 139, 139, 172, 172, 173, 173, 177, 177, 179, 179, 194, 194, 202, 202, 226, 226, 227, 227, 230, 230, 242, 242, 244, 244, 246, 246, 283, 283, 283, 283, 283, 283, 295, 295, 307, 307, 310, 310, 398, 398, 502, 502, 502, 502, 564, 564], "L": [67, 67, 70, 70, 76, 76, 81, 81, 83, 83, 86, 86, 96, 96, 100, 100, 107, 107, 111, 111, 118, 118, 128, 128, 134, 134, 137, 137, 167, 167, 172, 172, 175, 175, 186, 186, 197, 197, 204, 204, 219, 219, 226, 226, 229, 229, 240, 240, 247, 247, 251, 251, 275, 275, 280, 280, 285, 285, 299, 299, 307, 307, 311, 311, 398, 398, 502, 502, 503, 503, 563, 563]}, "dispersion_cm-1": {"(ζ, 0, 0)": {"ζ = 0": [0, 0, 0, 37, 55, 76, 76, 79, 79, 86, 86, 89, 90, 90, 90, 94, 94, 107, 107, 115, 115, 123, 132, 133, 138, 145, 145, 151, 154, 164, 168, 171, 175, 176, 176, 192, 196, 197, 201, 208, 211, 211, 219, 223, 223, 228, 230, 232, 232, 236, 248, 260, 274, 274, 283, 284, 284, 295, 301, 304, 310, 310, 313, 314, 393, 394, 492, 509, 509, 509, 547, 552], "ζ = 1/4*": [24, 26, 38, 45, 55, 70, 74, 78, 79, 81, 84, 85, 88, 92, 92, 96, 96, 103, 104, 114, 117, 123, 131, 132, 137, 142, 146, 150, 158, 163, 165, 174, 176, 178, 179, 189, 192, 198, 201, 206, 211, 214, 217, 222, 223, 225, 229, 231, 237, 238, 248, 258, 271, 273, 283, 287, 288, 294, 301, 304, 309, 311, 313, 313, 393, 394, 492, 505, 510, 512, 548, 551], "ζ = 1/2": [32, 42, 48, 51, 55, 72, 74, 78, 80, 80, 83, 84, 85, 92, 92, 94, 96, 100, 105, 106, 118, 126, 127, 132, 136, 141, 147, 154, 156, 163, 165, 175, 179, 180, 181, 185, 189, 199, 204, 204, 210, 214, 218, 222, 223, 223, 228, 230, 238, 244, 248, 256, 269, 272, 283, 290, 290, 292, 303, 303, 308, 311, 312, 313, 394, 394, 493, 503, 510, 513, 549, 550]}, "(ζ, ζ, 0)": {"ζ = 0": [0, 0, 0, 37, 55, 76, 76, 79, 79, 86, 86, 89, 90, 90, 90, 94, 94, 107, 107, 115, 115, 123, 132, 133, 138, 145, 145, 151, 154, 164, 168, 171, 175, 176, 176, 192, 196, 197, 201, 208, 211, 211, 219, 223, 223, 228, 230, 232, 232, 236, 248, 260, 274, 274, 283, 284, 284, 295, 301, 304, 310, 310, 313, 314, 393, 394, 492, 509, 509, 509, 547, 552], "ζ = 1/3*": [32, 50, 56, 56, 59, 59, 60, 80, 80, 84, 84, 88, 89, 89, 94, 95, 95, 99, 103, 103, 115, 126, 126, 131, 136, 144, 144, 157, 157, 160, 165, 177, 177, 179, 182, 187, 187, 200, 204, 204, 210, 213, 213, 223, 225, 225, 230, 232, 232, 246, 251, 251, 267, 278, 278, 290, 290, 294, 304, 304, 305, 311, 313, 313, 394, 394, 493, 506, 506, 514, 549, 549], "ζ = 1/2": [32, 42, 48, 51, 55, 72, 74, 78, 80, 80, 83, 84, 85, 92, 92, 94, 96, 100, 105, 106, 118, 126, 127, 132, 136, 141, 147, 154, 156, 163, 165, 175, 179, 180, 181, 185, 189, 199, 204, 204, 210, 214, 218, 222, 223, 223, 228, 230, 238, 244, 248, 256, 269, 272, 283, 290, 290, 292, 303, 303, 308, 311, 312, 313, 394, 394, 493, 503, 510, 513, 549, 550]}, "(0, 0, ζ)": {"ζ = 0": [0, 0, 0, 37, 56, 76, 76, 79, 79, 86, 86, 89, 90, 90, 90, 94, 94, 107, 107, 115, 115, 123, 132, 134, 138, 138, 145, 145, 152, 164, 171, 171, 176, 176, 182, 192, 192, 201, 208, 208, 211, 211, 223, 223, 228, 229, 232, 232, 236, 236, 245, 248, 274, 274, 284, 284, 284, 289, 301, 310, 310, 313, 313, 313, 393, 394, 492, 492, 509, 509, 552, 565], "ζ = 1/4*": [36, 39, 60, 65, 72, 74, 76, 76, 80, 82, 86, 88, 92, 92, 96, 96, 96, 111, 113, 116, 117, 120, 129, 131, 136, 139, 140, 142, 162, 164, 172, 173, 174, 176, 180, 185, 190, 198, 199, 213, 213, 222, 223, 224, 228, 229, 237, 241, 242, 243, 243, 247, 277, 277, 284, 285, 285, 287, 296, 305, 308, 311, 311, 311, 395, 397, 495, 496, 507, 507, 557, 566], "ζ = 1/2": [61, 61, 67, 67, 78, 78, 80, 80, 81, 81, 95, 95, 96, 96, 101, 101, 103, 103, 114, 114, 114, 114, 126, 126, 134, 134, 139, 139, 172, 172, 173, 173, 177, 177, 179, 179, 194, 194, 202, 202, 226, 226, 227, 227, 230, 230, 242, 242, 244, 244, 246, 246, 283, 283, 283, 283, 283, 283, 295, 295, 307, 307, 310, 310, 398, 398, 502, 502, 502, 502, 564, 564]}}, "density_of_states": {"bin_width_cm-1": 40, "percent_of_modes": [1, 11, 18, 10, 13, 14, 9, 14, 0, 3, 0, 0, 6, 2, 1]}, "mean_frequency_cm-1": 210, "mean_frequency_by_element_cm-1": {"Ag": 111, "Nd": 105, "Si": 393, "S": 243}, "debye_temperature_of_the_mean_frequency_K": 403, "widest_gap_cm-1": 94, "branch_groups": [{"branches": 52, "range_cm-1": [0, 260], "kinetic_energy_percent": {"S": 52, "Nd": 34, "Ag": 10}}, {"branches": 12, "range_cm-1": [267, 314], "kinetic_energy_percent": {"S": 91}}, {"branches": 2, "range_cm-1": [393, 398], "kinetic_energy_percent": {"S": 99}}, {"branches": 4, "range_cm-1": [492, 514], "kinetic_energy_percent": {"Si": 62, "S": 38}}, {"branches": 2, "range_cm-1": [547, 566], "kinetic_energy_percent": {"Si": 63, "S": 37}}], "zero_point_energy_meV_per_atom": 39.1, "vibrational_free_energy_meV_per_atom": {"50 K": 39, "100 K": 35, "200 K": 18, "298 K": -8, "600 K": -132, "1000 K": -354}, "vibrational_entropy_J_per_K_mol_atoms": {"50 K": 3.1, "100 K": 10.0, "200 K": 21.9, "298 K": 30.4, "600 K": 46.9, "1000 K": 59.4}, "isochoric_heat_capacity_J_per_K_mol_atoms": {"50 K": 6.3, "100 K": 13.6, "200 K": 20.2, "298 K": 22.5, "600 K": 24.3, "1000 K": 24.7}, "isochoric_specific_heat_at_298_K_J_per_g_K": 0.34, "mean_on_site_force_constant_N_per_m": {"Ag": 108, "Nd": 111, "Si": 304, "S": 130}, "rms_displacement_along_one_axis_at_298_K_Å": {"Ag": 0.106, "Nd": 0.085, "Si": 0.081, "S": 0.089}, "rms_displacement_along_one_axis_at_0_K_Å": {"Ag": 0.043, "Nd": 0.036, "Si": 0.047, "S": 0.051}, "rms_displacement_by_axis_at_298_K_Å": {"Ag": {"c": 0.124, "perpendicular to c": 0.096}, "Nd": {"c": 0.085, "perpendicular to c": 0.085}, "Si": {"c": 0.074, "perpendicular to c": 0.085}, "S": {"c": 0.088, "perpendicular to c": 0.09}}}, "structure": {"cell": {"a": 10.33, "c": 5.756}, "sites": [["Ag", "2a", 0, 0, 0], ["Nd", "6c", 0.1228, 0.3598, 0.4626], ["Si", "2b", "1/3", "2/3", 0.8732], ["S", "2b", "1/3", "2/3", 0.2383], ["S", "6c", 0.09, 0.2673, 0.9762], ["S", "6c", 0.1163, 0.5915, 0.7289]], "relaxed_in": "r²SCAN", "starting_structure": "a calculated one from the Materials Project"}, "ground_state": {"method": "r²SCAN", "program": "our DFT code", "energy_above_hull_meV_per_atom": 0, "magnetic_order_without_4f_moments": "none"}, "notes_on_the_results": {"notes": ["The zone's boundary is listed only where a wave doubles the cell. The softest mode there has 90% of its kinetic energy on Ag, and moves the atoms mostly along c. Ag moves furthest."]}, "run_times": {"this_property": ["Our DFT code, r²SCAN single point (24 atoms, 72 k-points): 66 s on 4 vCPUs (Intel Xeon).", "Our DFT code, r²SCAN single point, 108 runs: from 29 s (24 atoms, 72 k-points) to 3.7 min (48 atoms, 36 k-points) on 16 vCPUs, summing to 2.5 h.", "Our DFT code, r²SCAN DFPT permittivity and Born charges with their ground state (24 atoms, 45 k-points, 288-point k-mesh for the field's response in a reduced basis): 8.5 min on 16 vCPUs (AMD EPYC).", "phonopy, phonon spectrum and thermal properties from given force constants (24 atoms): 4 s on 4 vCPUs (AMD EPYC).", "phonopy, phonon density of states from given force constants (24 atoms): 2 s on 4 vCPUs (AMD EPYC).", "phonopy, phonon dispersion from given force constants (24 atoms): 1 s on 4 vCPUs (AMD EPYC).", "Together these used 43 vCPU-hours."]}}